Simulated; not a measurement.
{"formula": "Sc6RuCu", "space_group": "I4/mmm", "property": "orbital make-up of the electronic states", "method": {"name": "r²SCAN, with Löwdin's projections of the states", "program": "our DFT code", "known_error": "In our tests on 61 crystals, our DFT code and VASP agreed within 0.05 eV on a centre and 1 point on a share nine times in ten, but another choice of orbitals often changes a share by 10 to 60% of itself, and typically moves a centre by 0.1 eV, or by 0.3 for an early metal's d and 0.7 for a metal's p."}, "notes": ["Our DFT code projects the states on free atoms' orbitals, made orthogonal by Löwdin's method, and our own script averages over energy, so counts and shares are approximate.", "A shell's centre is the mean energy of the middle 80% of its filled states, over all its element's atoms, and its marks are the means around their 10% and 90% points. Its count includes its share of the bonds, so a formally empty shell has one too.", "Energies are from the Fermi level, and states are counted down to −12 eV, or −17 for Sc 3d. A shell may have gaps between its marks, so its centre is a mean and needn't be a level. Weight in a distant band can pull a mark far out, and the centre too.", "Densities of states are of both spins, and are converged to about 5%, except beside narrow peaks and in dips. Those at the Fermi level are averaged over about 0.1 eV, so beside a steep edge they take in its tail.", "The rest of the states lies in shells that aren't named, such as most elements' outer s, or in no orbital, as between the atoms. Most metals' empty p shells aren't projected on, so their neighbours' counts and shares take in part of that weight.", "The d shell of Sc is wide enough to take in part of the neighbours' states, so its weight in the filled states and at the Fermi level can be too high.", "The remaining notes are on the crystal's structure and ground state.", "r²SCAN can give a metal moments that are too large, or that the real one lacks, and can choose the wrong order."], "structure": {"cell": {"a": 4.615, "c": 15.734}, "sites": [["Sc", "4e", 0, 0, 0.2472], ["Sc", "8g", 0, 0.5, 0.0983], ["Ru", "2a", 0, 0, 0], ["Cu", "2b", 0, 0, 0.5]], "relaxed_in": "r²SCAN", "starting_structure": "a calculated one from the Alexandria database"}, "values": {"filled_shells": {"Sc 3d": {"electrons_per_atom": 1.9, "centre_eV": -1.21, "lower_mark_eV": -3.1, "upper_mark_eV": -0.2}, "Ru 4d": {"electrons_per_atom": 7.6, "centre_eV": -2.14, "lower_mark_eV": -3.2, "upper_mark_eV": -1.2}, "Cu 3d": {"electrons_per_atom": 9.7, "centre_eV": -3.39, "lower_mark_eV": -3.6, "upper_mark_eV": -2.6}}, "states_at_the_fermi_level_per_eV_per_atom": 0.79, "mean_states_per_eV_per_atom_in_ranges_from_the_fermi_level": {"−1.5 to 0 eV": 0.89, "−0.3 to 0 eV": 0.99, "0 to 0.3 eV": 0.59, "0 to 1.5 eV": 1.07}, "shares_at_the_fermi_level_percent": {"Sc 3d": 73, "Ru 4d": 4, "Cu 3d": 2, "the rest": 21}, "states_at_the_fermi_level_per_eV_per_atom_of_its_element": {"Sc 3d": 0.77, "Ru 4d": 0.27, "Cu 3d": 0.13}}, "ground_state": {"method": "r²SCAN", "program": "our DFT code", "energy_above_hull_meV_per_atom": 70, "magnetic_order": "antiferromagnetic"}, "notes_on_the_results": {"notes": ["Within 1.5 eV of the Fermi level the density of states, per eV and atom and averaged over about 0.1 eV, is highest (1.35) at +0.50 eV. Within 1.5 eV of the Fermi level it is lowest (0.51) at −1.40 eV."]}, "run_times": {"this_property": ["Our DFT code, r²SCAN single point with density of states (16 atoms, 192 k-points, 980-point k-mesh for the density of states, spin-polarised): 75 s on 16 vCPUs (Intel Xeon)."]}}